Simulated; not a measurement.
{"formula": "FeSe2", "space_group": "Pnnm", "property": "sound speeds, the Debye temperature, and rough estimates of the thermal conductivity", "method": {"name": "Christoffel's equation for sound, starting from the crystal as relaxed in BEEF-vdW", "program": "VASP 6.6.1", "run_in": "BEEF-vdW", "by_quantity": ["Debye temperature, longitudinal speed of sound, transverse speed of sound: BEEF-vdW, from the elastic constants"], "in_general": "The elastic constants, from strained cells in the ground state's own method, give the speeds and the Debye temperature. Cahill's model gives the conductivity of a glass, and Slack's formula a rough one for the crystal, with no scattering calculated and the anharmonicity guessed from Poisson's ratio. In our test on 51 measured crystals, with r²SCAN's elastic constants, Slack's was typically off by a factor of 2.6, either way. The ground state's own program gives the stresses. Our own scripts fit the elastic constants to them, and apply the published formulas."}, "structure": {"cell": {"a": 4.843, "b": 5.827, "c": 3.622}, "sites": [["Fe", "2a", 0, 0, 0], ["Se", "4g", 0.2168, 0.3681, 0]], "relaxed_in": "BEEF-vdW", "starting_structure": "a measured one from the Crystallography Open Database"}, "values": {"longitudinal_sound_speed_of_a_polycrystal_in_km/s": 5.68, "shear_sound_speed_of_a_polycrystal_in_km/s": 3.54, "Debye_mean_of_the_sound_speeds_in_km/s": 3.88, "highest_sound_speed_in_any_direction_in_km/s": 6.16, "lowest_sound_speed_in_any_direction_in_km/s": 3.1, "acoustic_impedance_of_a_polycrystal_in_MRayl": 39.5, "Debye_temperature_from_the_elastic_constants_in_K": 449, "least_lattice_thermal_conductivity_at_300_K_by_Cahill's_model_in_W/(m_K)": 0.95, "lattice_thermal_conductivity_at_300_K_by_Slack's_formula_in_W/(m_K)": 37.0}, "notes_on_the_results": {"notes": ["Sound, from the elastic constants by VASP's BEEF-vdW: in a polycrystal 5.68 km/s lengthwise and 3.54 in shear, from a bulk modulus of 109 GPa, a shear modulus of 86.9 GPa and a density of 6.95 g/cm³. Its acoustic impedance is 39.5 MRayl.", "The three waves' speeds in km/s are 5.44, 3.84 and 3.72 along a; 6.16, 3.84 and 3.10 along b; 5.56, 3.72 and 3.10 along c. Over all directions they range from 3.10 to 6.16.", "Debye temperature: 449 K, from a mean speed of 3.88 km/s, which is over the single crystal's directions and weights the slowest waves most.", "Cahill's model gives 0.95 W/(m K) at 300 K for the conductivity that its lattice would have as a glass, which is roughly the least that it could have.", "Slack's formula gives 37 W/(m K) at 300 K, for 6 atoms in the primitive cell and a Grüneisen parameter of 1.23, which is only guessed from Poisson's ratio, 0.18. No scattering of phonons was calculated."]}, "run_times": {"this_calculation": ["The learned potential PET-OMat, finite-difference Hessian to precondition DFT's relaxation, 6 runs (6 atoms): 7 to 8 s each on 4 vCPUs (Intel Xeon), summing to 45 s.", "VASP, BEEF-vdW relaxation in a fixed cell for the elastic constants, 6 runs (6 atoms, 3,192 k-points): from 6.2 min (2 steps) to 34 min (3 steps) on 16 vCPUs, summing to 86 min.", "Together these used 23 vCPU-hours."]}}